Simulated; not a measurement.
{"material": "amorphous Nd₀.₇Al₀.₃O₁.₀₉N₀.₂₇ on InGaSb₂", "family": "amorphous insulators on silicon, germanium and other cubic channels", "design": {"channel": "InGaSb2", "host": "Nd", "guest": "Al", "share": 0.3, "nitrogen": 0.2}, "what": "one cell of amorphous Nd₀.₇Al₀.₃O₁.₀₉N₀.₂₇", "formula": "Al13Nd31N12O48", "method": "Quenched from the melt with the learned potential PET-MAD, which also gave the vibrations, and relaxed with its cell in r²SCAN (our DFT code). The gap with vibrations is from one snapshot, so its difference from the gap at rest is noisy. A gap is at Γ. It passes over one filled level for every 20 anions, and up to as many empty ones that are spread over fewer than ten atoms. The optical permittivity is from r²SCAN in VASP.", "check_against_measurements": {"summary": "This method failed its check, against internal photoemission from one group on 12 channels and photoemission from seven groups on silicon. Between channels, a change in the insulator's conduction edge over the channel's valence edge was 0.68 eV off (root mean square), where 0.5 was allowed and predicting no change gives 0.70. A change of insulator was 0.69 eV off for electrons, against 0.64, and 0.87 for holes, against 0.92. Without silica, both were about twice as far off as predicting no change. Against internal photoemission, the conduction edges of insulators other than silica lay 0.5 eV too low on silicon, on average, and 0.5 eV too high on germanium. Barriers for holes were 0.7 eV too high on average, and Al₂O₃'s and HfO₂'s on silicon 0.9 to 2.3 eV too high. Nine of the alloy channels weren't compared, SiGe among them. The channel's gap, which the barrier for electrons subtracts, is unchecked, as are the density, the permittivity and the bonds.", "properties": {}}, "known_limit": "Where our DFT code holds a lanthanide's 4f shell in the core, it uses pslibrary's PAW files with an added f projector. That projector was set by agreement with VASP, so a repeat in VASP isn't wholly independent.", "caveats": ["The learned potential treated Nd as La. DFT has Nd with its 4f shell in the core, so the edges leave out any 4f levels.", "By our own rule, a cell is partly crystallised if its cations' strongest Bragg peak is over half a perfect crystal's. Glassy ones have 0.15 to 0.4 of it, and some lie between.", "The hybrid's gaps of these glasses can miss those of real films by about 2 eV either way. Silica's is 9.9 eV against a measured 8.9 (Afanas'ev and Stesmans, 2000)."], "quench_ps": 13.8, "partly_crystallised": false, "density_g_cm3": 5.824, "optical_permittivity_zz": 4.264, "gap_ev": {"r2scan": 2.633, "hse06": 3.362, "dielectric_dependent_pbe0": 3.967, "dielectric_dependent_pbe0_with_vibrations": 3.957}, "cations": {"Al": {"anions_around": 4.077, "median_bond_angstrom": 1.813}, "Nd": {"anions_around": 6.032, "median_bond_angstrom": 2.422}}, "largest_force_left_ev_angstrom": 0.026, "structure_from_learned_potential": {"lattice_angstrom": [[11.993, 0.0, 0.0], [0.0, 11.993, 0.0], [0.0, 0.0, 11.993]], "sites_fractional": [["Al", 0.4383, 0.7536, 0.6394], ["Al", 0.9317, 0.2016, 0.3826], ["O", 0.8743, 0.9532, 0.7262], ["Nd", 0.4974, 0.1338, 0.6051], ["O", 0.2697, 0.1598, 0.011], ["O", 0.6067, 0.2647, 0.5077], ["N", 0.8301, 0.1757, 0.4899], ["Nd", 0.2129, 0.5095, 0.1738], ["O", 0.547, 0.495, 0.3527], ["Nd", 0.9308, 0.7353, 0.747], ["Al", 0.634, 0.3379, 0.7805], ["O", 0.1258, 0.5372, 0.8248], ["Nd", 0.5047, 0.5165, 0.005], ["Nd", 0.1859, 0.2401, 0.6217], ["Al", 0.8997, 0.3712, 0.7256], ["Al", 0.9995, 0.981, 0.8096], ["O", 0.6329, 0.2675, 0.2838], ["O", 0.9091, 0.4445, 0.1062], ["O", 0.9778, 0.8084, 0.5351], ["N", 0.4762, 0.8579, 0.5297], ["O", 0.5301, 0.7957, 0.7546], ["Al", 0.7481, 0.2943, 0.5422], ["Nd", 0.8474, 0.7783, 0.3942], ["O", 0.0531, 0.2366, 0.1175], ["Nd", 0.6678, 0.8787, 0.6275], ["O", 0.922, 0.308, 0.8589], ["N", 0.4795, 0.8583, 0.2015], ["Nd", 0.1529, 0.7177, 0.9284], ["Nd", 0.2413, 0.9677, 0.7217], ["O", 0.2382, 0.7311, 0.3842], ["O", 0.5231, 0.0477, 0.0467], ["O", 0.1432, 0.4619, 0.3392], ["O", 0.9159, 0.3227, 0.2998], ["O", 0.3884, 0.6045, 0.163], ["Nd", 0.3413, 0.9818, 0.077], ["O", 0.5059, 0.2843, 0.7359], ["Nd", 0.3619, 0.9455, 0.3958], ["Nd", 0.7889, 0.1312, 0.8073], ["O", 0.2281, 0.325, 0.7969], ["O", 0.3205, 0.7698, 0.7364], ["N", 0.0883, 0.8548, 0.806], ["N", 0.1197, 0.5704, 0.5712], ["Nd", 0.722, 0.4464, 0.285], ["Nd", 0.082, 0.2138, 0.9161], ["O", 0.4438, 0.3125, 0.0156], ["O", 0.7834, 0.4274, 0.4833], ["O", 0.1962, 0.9534, 0.5175], ["Nd", 0.4324, 0.1595, 0.8723], ["Nd", 0.1507, 0.1717, 0.2676], ["O", 0.6522, 0.4138, 0.0978], ["O", 0.3054, 0.3011, 0.2149], ["O", 0.2218, 0.9936, 0.2401], ["Nd", 0.9629, 0.0206, 0.5529], ["Nd", 0.9775, 0.4729, 0.4397], ["O", 0.8758, 0.5947, 0.3213], ["Nd", 0.1626, 0.7665, 0.5631], ["Nd", 0.7869, 0.4333, 0.9576], ["O", 0.029, 0.3634, 0.6517], ["N", 0.4711, 0.732, 0.9722], ["O", 0.9399, 0.8321, 0.2161], ["Nd", 0.87, 0.0117, 0.1251], ["O", 0.0684, 0.2016, 0.4458], ["N", 0.9012, 0.5292, 0.7148], ["Al", 0.5958, 0.9412, 0.13], ["O", 0.7116, 0.8883, 0.0508], ["O", 0.9583, 0.7043, 0.9378], ["O", 0.7451, 0.7306, 0.7303], ["O", 0.366, 0.9455, 0.8816], ["O", 0.0999, 0.6536, 0.1252], ["Al", 0.2267, 0.444, 0.8786], ["Nd", 0.2753, 0.5306, 0.4651], ["Nd", 0.7156, 0.5549, 0.6389], ["Nd", 0.4643, 0.3163, 0.3713], ["O", 0.7758, 0.9411, 0.4724], ["N", 0.0688, 0.0954, 0.7279], ["O", 0.3513, 0.5176, 0.8787], ["Nd", 0.6759, 0.0944, 0.3878], ["N", 0.3373, 0.1288, 0.7042], ["O", 0.2669, 0.8016, 0.0881], ["O", 0.8232, 0.217, 0.0933], ["O", 0.6911, 0.701, 0.485], ["O", 0.2116, 0.39, 0.0158], ["Nd", 0.522, 0.6858, 0.4001], ["Al", 0.4098, 0.7445, 0.1137], ["Al", 0.3109, 0.2888, 0.0687], ["Nd", 0.6249, 0.2179, 0.0977], ["N", 0.4347, 0.6162, 0.5708], ["O", 0.3409, 0.3582, 0.5316], ["O", 0.4579, 0.1122, 0.4047], ["O", 0.7301, 0.613, 0.0193], ["N", 0.6067, 0.4867, 0.8056], ["O", 0.6857, 0.0346, 0.2078], ["Al", 0.4184, 0.8093, 0.8516], ["Al", 0.0578, 0.5066, 0.6951], ["N", 0.7606, 0.3129, 0.6941], ["O", 0.9487, 0.0469, 0.9343], ["Al", 0.9273, 0.3043, 0.1516], ["Nd", 0.137, 0.8128, 0.2394], ["Nd", 0.9029, 0.654, 0.1142], ["Nd", 0.4234, 0.4632, 0.7077], ["O", 0.6343, 0.052, 0.7214], ["Nd", 0.6653, 0.7556, 0.9172], ["O", 0.6648, 0.2535, 0.9001], ["O", 0.9514, 0.0877, 0.2893]]}, "structure_after_r2scan": {"lattice_angstrom": [[11.866, 0.09, -0.498], [0.09, 11.745, 0.057], [-0.498, 0.057, 11.803]], "sites_fractional": [["Al", 0.4435, 0.7846, 0.6267], ["Al", 0.9291, 0.1851, 0.3688], ["O", 0.8604, 0.9569, 0.7441], ["Nd", 0.475, 0.1266, 0.6065], ["O", 0.285, 0.164, 0.9968], ["O", 0.6015, 0.217, 0.4998], ["N", 0.83, 0.15, 0.4714], ["Nd", 0.1327, 0.4488, 0.151], ["O", 0.5227, 0.4877, 0.3728], ["Nd", 0.9294, 0.7168, 0.7595], ["Al", 0.6373, 0.3309, 0.7623], ["O", 0.1328, 0.5781, 0.8224], ["Nd", 0.518, 0.523, 0.0137], ["Nd", 0.1987, 0.2624, 0.6], ["Al", 0.8979, 0.3569, 0.7175], ["Al", 0.9971, 0.972, 0.8257], ["O", 0.6101, 0.2674, 0.2862], ["O", 0.9355, 0.4431, 0.0929], ["O", 0.9654, 0.7919, 0.5638], ["N", 0.4787, 0.914, 0.5391], ["O", 0.5354, 0.8116, 0.7541], ["Al", 0.7451, 0.2638, 0.5347], ["Nd", 0.8511, 0.7596, 0.4037], ["O", 0.0678, 0.2565, 0.1206], ["Nd", 0.6759, 0.9048, 0.6511], ["O", 0.9258, 0.3068, 0.8609], ["N", 0.5059, 0.871, 0.1901], ["Nd", 0.1453, 0.725, 0.9512], ["Nd", 0.2308, 0.9858, 0.7442], ["O", 0.2215, 0.7551, 0.4054], ["O", 0.5292, 0.0668, 0.0494], ["O", 0.1447, 0.4287, 0.3379], ["O", 0.8932, 0.309, 0.2831], ["O", 0.4598, 0.619, 0.1767], ["Nd", 0.3514, 0.9889, 0.0904], ["O", 0.502, 0.2913, 0.7201], ["Nd", 0.3061, 0.9521, 0.4351], ["Nd", 0.7966, 0.1358, 0.8432], ["O", 0.1736, 0.3737, 0.7671], ["O", 0.3253, 0.7958, 0.7201], ["N", 0.0877, 0.8469, 0.8034], ["N", 0.1238, 0.5512, 0.5669], ["Nd", 0.7009, 0.4564, 0.3056], ["Nd", 0.0952, 0.2153, 0.906], ["O", 0.4622, 0.3175, 0.0201], ["O", 0.7785, 0.4025, 0.4837], ["O", 0.1611, 0.951, 0.5518], ["Nd", 0.4591, 0.1624, 0.8748], ["Nd", 0.1665, 0.1757, 0.2855], ["O", 0.6772, 0.4197, 0.1069], ["O", 0.3089, 0.2993, 0.2077], ["O", 0.2276, 0.9899, 0.2432], ["Nd", 0.9605, 0.0086, 0.5744], ["Nd", 0.9817, 0.4363, 0.4385], ["O", 0.8793, 0.5765, 0.3185], ["Nd", 0.1542, 0.7504, 0.6037], ["Nd", 0.7851, 0.4344, 0.9444], ["O", 0.0075, 0.3503, 0.6249], ["N", 0.4845, 0.7284, 0.9637], ["O", 0.9408, 0.8188, 0.2307], ["Nd", 0.882, 0.9966, 0.1252], ["O", 0.0636, 0.2201, 0.4405], ["N", 0.9073, 0.5177, 0.7199], ["Al", 0.612, 0.9523, 0.1188], ["O", 0.7181, 0.9013, 0.0323], ["O", 0.9463, 0.7264, 0.955], ["O", 0.7428, 0.7291, 0.7182], ["O", 0.3719, 0.9498, 0.8948], ["O", 0.1016, 0.6424, 0.1353], ["Al", 0.235, 0.4682, 0.8658], ["Nd", 0.2639, 0.5459, 0.4474], ["Nd", 0.7229, 0.5513, 0.6243], ["Nd", 0.4483, 0.3126, 0.3712], ["O", 0.761, 0.9162, 0.4794], ["N", 0.0555, 0.0942, 0.7467], ["O", 0.3702, 0.5147, 0.861], ["Nd", 0.6681, 0.0656, 0.3847], ["N", 0.3235, 0.1482, 0.7131], ["O", 0.2843, 0.7991, 0.0923], ["O", 0.8325, 0.2041, 0.0634], ["O", 0.6946, 0.6551, 0.4371], ["O", 0.2297, 0.397, 0.9968], ["Nd", 0.5145, 0.6841, 0.3766], ["Al", 0.4379, 0.7519, 0.1074], ["Al", 0.3285, 0.2925, 0.0624], ["Nd", 0.6409, 0.2271, 0.1068], ["N", 0.4323, 0.6468, 0.5549], ["O", 0.3425, 0.3832, 0.5343], ["O", 0.3303, 0.1485, 0.4334], ["O", 0.7307, 0.6097, 0.0129], ["N", 0.6292, 0.4869, 0.7813], ["O", 0.7098, 0.0396, 0.2049], ["Al", 0.4238, 0.818, 0.8479], ["Al", 0.0682, 0.4846, 0.6962], ["N", 0.7622, 0.2844, 0.6892], ["O", 0.9679, 0.0368, 0.9551], ["Al", 0.9259, 0.2953, 0.1397], ["Nd", 0.1417, 0.8069, 0.2359], ["Nd", 0.899, 0.6463, 0.1254], ["Nd", 0.4387, 0.4864, 0.6906], ["O", 0.6181, 0.0632, 0.7541], ["Nd", 0.6732, 0.7575, 0.9074], ["O", 0.6628, 0.2667, 0.9004], ["O", 0.9781, 0.0809, 0.2782]]}, "run_times": ["r²SCAN and HSE06 on the channel's crystal in our DFT code (8 atoms): 296 s on 16 vCPUs (Intel Xeon).", "melt, quench and vibrations of the glass with PET-MAD, 6 runs (104 atoms): 889 to 1,628 s each on 4 vCPUs (Intel Xeon).", "r²SCAN relaxation of the glass in our DFT code, 6 runs (104 atoms): 188 to 490 s each on 16 vCPUs (AMD EPYC).", "levels of the glass in our DFT code, once with HSE06 and twice with dielectric-dependent PBE0, 6 runs (104 atoms): 251 to 477 s each on 16 vCPUs (AMD EPYC).", "melt and quench of the insulator on the channel with PET-MAD, 10 runs (264 atoms): 1,283 to 1,765 s each on 16 vCPUs (AMD EPYC).", "r²SCAN relaxation of the stack in our DFT code, 10 runs (264 atoms): 580 to 1,126 s each on 16 vCPUs (AMD EPYC, Intel Xeon)."]}